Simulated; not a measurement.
{"formula": "MnInCr4Se8", "space_group": "F-43m", "property": "band gap", "method": {"name": "HSE06, without phonons or spin–orbit coupling", "program": "dft", "known_error": "In our tests HSE06 left no gap in two magnets that are measured to have one of about 1 eV or more."}, "notes": ["The calculation keeps the crystal's symmetry, so it could miss a gap that needs orbitals or charges to order, or atoms to pair.", "The remaining notes are on the crystal's structure and ground state.", "Without a U, r²SCAN can turn an insulating sulfide or selenide with moments into a metal, as r²SCAN did GaV₄S₈ in our tests, though most such metals had no gap in HSE06 either.", "r²SCAN can give a metal moments that are too large, or that the real one lacks, and can choose the wrong order."], "values": {"band_gap_eV": 0.0}, "structure": {"cell": {"a": 10.8}, "sites": [["Mn", "4a", 0, 0, 0], ["In", "4c", 0.25, 0.25, 0.25], ["Cr", "16e", 0.6272, 0.6272, 0.6272], ["Se", "16e", 0.3896, 0.3896, 0.3896], ["Se", "16e", 0.8647, 0.8647, 0.8647]], "relaxed_in": "r²SCAN", "starting_structure": "a calculated one, made by putting other elements into a structure from the Materials Project or the Crystallography Open Database and relaxing it with the learned potential PET-OMat"}, "ground_state": {"method": "r²SCAN", "program": "dft", "energy_above_hull_meV_per_atom": 13, "band_gap_eV": 0.0, "magnetic_order": "ferromagnetic"}, "notes_on_the_results": {"notes": ["Neither spin has a gap at the Fermi level in HSE06.", "The remaining notes are on the crystal's structure and ground state.", "The ground state's Fermi level lies about 0.7 eV above a gap of about 0.4 eV, with 1 electron between them for every 14 atoms."]}, "run_times": {"this_property": ["HSE06 single point with band energies (14 atoms, 4×4×4 k-mesh, bands at 3 k-points, spin-polarised): 4.6 min on 16 vCPUs (AMD EPYC).", "HSE06 single point with band energies (14 atoms, 4×4×4 k-mesh, bands at 3 k-points, spin-polarised): 2.5 min on 32 vCPUs (AMD EPYC).", "PBEsol+U single point, 6 runs (14 atoms, 2×2×2 k-mesh, spin-polarised): 9 to 12 s each on 4 vCPUs (AMD EPYC), summing to 65 s.", "PBEsol+U search for the lowest filling of the orbitals (14 atoms, 2×2×2 k-mesh, spin-polarised, light settings): 2.2 min on 4 vCPUs (AMD EPYC).", "Together these used 2.8 vCPU-hours."]}}